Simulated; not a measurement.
{"formula": "OsSe2", "space_group": "Pa-3", "property": "a structure, formation energy and energy above competing phases from up to four learned potentials", "method": {"name": "a look by learned potentials, starting from the crystal as relaxed in r²SCAN", "program": "UPET 0.3.1; MACE 0.3.16; ASE 3.30", "run_in": "the learned potential PET-MAD", "as_run": ["Learned potentials relaxed the crystal again, with its symmetry kept, so the structure and all values here come from their relaxations and not from DFT's. They give no moments and no gap. This is PET-MAD's structure."], "in_general": "Up to four learned potentials, and not DFT, relax the crystal, its elements and its likeliest competing phases: PET-MAD 1.6 and PET-OMATPES, which learned r²SCAN, and PET-OMat and MACE-MPA-0, which learned PBE. The first that suits it gives the values. None has dispersion or tells magnetic orders apart. For nine in ten dense, nonmagnetic crystals, volume was within 1% of r²SCAN's, and energy above competing phases within 25 meV per atom. ASE relaxes each structure, and our own scripts compare their energies. A gas is taken as a solid, with a fixed correction to r²SCAN's gas in the potentials that learned that functional."}, "notes": ["potential | learned from | space group | volume (Å³ per atom) | formation energy (eV per atom) | height above the lowest mixture (meV per atom) | height above the formula's lowest other listed structure (meV per atom)", "Fixed settings of the potentials' relaxations of a crystal and its competing phases, unless a run says otherwise: BFGS moves the atoms and the cell together, in steps of up to 0.15 Å, until the forces are under 0.003 eV/Å or ten energies in a row lie within 0.04 meV per atom. It stops after 300 steps, or fewer in a cell of over 20 atoms, and has then settled only if its energy moved by under 2 meV per atom in the last fifth of those steps."], "values": {"volume_in_a_learned_potential_at_its_own_relaxed_structure_in_Å³_per_atom": 17.95, "formation_energy_in_a_learned_potential_at_its_own_relaxed_structures_in_eV_per_atom": -0.287, "energy_above_competing_phases_in_a_learned_potential_at_its_own_relaxed_structures_in_meV_per_atom": -91}, "structure": {"cell": {"a": 5.976}, "sites": [["Os", "4a", 0, 0, 0], ["Se", "8c", 0.3784, 0.3784, 0.3784]], "relaxed_in": "r²SCAN", "starting_structure": "a measured one from the Crystallography Open Database"}, "notes_on_the_results": {"notes": ["Learned potentials relaxed the crystal again, with its symmetry kept, so the structure and all values here come from their relaxations and not from DFT's. They give no moments and no gap. This is PET-MAD's structure.", "Relaxed OsSe₂: space group Pa-3, 12 atoms in the primitive cell, 17.95 Å³ per atom, 10.74 g/cm³", "{\"group\": \"Pa-3\", \"cell\": {\"a\": 5.994}, \"sites\": [[\"Os\", \"4a\", 0, 0, 0], [\"Se\", \"8c\", 0.3785, 0.3785, 0.3785]]}", "Neighbours: Os has 6 Se at 2.49 Å [OsSe₆ octahedron, angles 85 to 95°]. Se has 3 Os at 2.49 Å and 1 Se at 2.52 Å.", "PET-MAD | r²SCAN | Pa-3 | 17.95 | −0.287 | −91 | 0", "PET-OMATPES | r²SCAN | Pa-3 | 17.80 | −0.280 | −82 | −19", "PET-OMat | PBE | Pa-3 | 18.16 | −0.174 | −58 | 0", "MACE-MPA-0 | PBE | Pa-3 | 17.90 | −0.196 | −80 | −40", "Each potential's energies are on its own scale. It relaxed the elements too, and the listed phases that were likeliest to compete: one compound of another formula and 2 other structures of this formula. In PET-MAD the energy above these competing phases is −91 meV per atom, which is the height above the mixture. The crystal lies within 5 meV per atom of the lowest other listed structure in that potential, which counts as a tie.", "In each potential, the lowest mixture is 92% Os₃Se₈ (from Alexandria, space group R-3) and 8% elemental Os (space group P6_3/mmc), by atoms. In each potential, the formula's lowest other listed structure is OsSe₂ (structure by analogy, space group Pnnm).", "Relaxing the crystal took 3 steps in PET-MAD, 4 steps in PET-OMATPES (from PET-MAD's result), 5 steps in PET-OMat and 5 steps in MACE-MPA-0."]}, "run_times": {"this_calculation": ["The learned potentials MACE-MPA-0, PET-MAD, PET-OMat and PET-OMATPES, relaxation in each, 8 runs: from 22 s (2 atoms) to 54 s (12 atoms) on 4 vCPUs (AMD EPYC), summing to 4.5 min."]}}